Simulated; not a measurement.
{"formula": "BaZnF4", "space_group": "I4_1/a", "property": "Bader charges", "method": {"name": "r²SCAN, with Bader's analysis of the density", "program": "our DFT code", "known_error": "In our tests on over 100 crystals, our DFT code's and VASP's mean charges of an element differed by 0.01 e in the median, and by about 0.3 e at most, in perchlorates, where our DFT code's match a calculation with all the electrons."}, "notes": ["A Bader charge is not an oxidation state: in a salt it's usually smaller, and in an alloy it also counts how the atoms share the space.", "Our own script averages the atoms' charges, and gives any maximum of the density on a bond between two like atoms of a non-metal or metalloid to those atoms.", "The remaining notes are on the crystal's structure and ground state.", "The gap of a halide in r²SCAN is typically 25 to 35% too narrow, by our tests."], "caution": "The crystal's structure or ground state is in some doubt; see the notes after the results.", "structure": {"origin_choice": 2, "cell": {"a": 5.644, "c": 12.528}, "sites": [["Ba", "4a", 0, 0.25, 0.125], ["Zn", "4b", 0, 0.25, 0.625], ["F", "16f", 0.1439, -0.0006, 0.2945]], "relaxed_in": "r²SCAN", "starting_structure": "a calculated one from the Alexandria database"}, "values": {"mean_charges_e": {"Ba": 1.74, "Zn": 1.47, "F": -0.8}, "mean_basin_volumes_Å3": {"Ba": 23.7, "Zn": 10.8, "F": 16.3}}, "ground_state": {"method": "r²SCAN", "program": "our DFT code", "energy_above_hull_meV_per_atom": 47, "magnetic_order": "none"}, "notes_on_the_results": {"notes": ["The remaining notes are on the crystal's structure and ground state.", "Another structure of this formula, a measured one (COD 2104455) in space group Cmc2_1, lies 45 meV per atom below the crystal."]}, "run_times": {"this_property": ["Our DFT code, r²SCAN single point with Bader charges (12 atoms, 200 k-points): 18 s on 4 vCPUs (Intel Xeon)."]}}